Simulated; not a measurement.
{"property": "adsorption energy", "adsorbate": "O2", "adsorbate_name": "oxygen", "adsorbate_formula": "O2", "surface": "bare wurtzite ZnO(10-10)", "series": ["Adsorption of light diatomic gases on bare wurtzite ZnO(10-10), changing the molecule", "Adsorption of oxidants on bare wurtzite ZnO(10-10), changing the oxidant", "Adsorption of O2 on the bare nonpolar faces of hexagonal semiconductors, changing the compound", "Adsorption of O2 on bare oxides, changing the oxide", "Adsorption of O2 on wurtzite ZnO(10-10), changing how the surface is ended"], "definition": "The energy of the slab with one adsorbate, less those of the relaxed clean slab and the free adsorbate, so that a negative one means binding. It has no zero-point, thermal or spin–orbit term.", "method": "Plane-wave PAW DFT, with a dipole correction and Gaussian smearing of 0.01 eV, extrapolated to none. r²SCAN+rVV10 relaxed the slabs at a cutoff of 570 eV with the Γ point. rev-vdW-DF2, RPBE-D3, HSE06-D3 and ωB97M-V are self-consistent single points on those structures, at 510 eV (570 for ωB97M-V). D3 is the dftd3 library's, with zero damping for RPBE and Becke–Johnson damping for HSE06. The free adsorbate is in a box, at Γ. The DFT code's cutoffs are the middle of a smooth edge, and its single points have its search for lower electronic states. Its runs with the adsorbate are spin-polarised, with a free moment.", "slab": "The slab was cut from the bulk crystal, with 4 bilayers, of which the lowest 2 are held. Its back is bare and relaxed. Its cell has 64 Zn and 64 O, and one adsorbate on one side, which is 0.75 per nm².", "search": "The learned potential PET-MAD with D3 proposed poses from 80 starts and 24 further moves. DFT took a few steps in 17 trials, starting with 0 or 2 unpaired electrons, and went on to relax 5. The search was for the whole molecule, and didn't look for its reactions, whose products may lie much lower. Starts were put in contact, so a barrier may lie between the gas and a structure here.", "known_errors": "Against 25 measured energies of small molecules on bare MgO, TiO₂ and ZnO, r²SCAN+rVV10 passed our check. It missed them by 0.12 eV on average (20% of their mean), always binding too strongly, and changes between like cases by 0.08 eV (23%). The other methods' errors in the energies were 9% in rev-vdW-DF2, 17% in RPBE-D3, 24% in HSE06-D3 and 19% in ωB97M-V. None of those adsorbates was a radical or a reactive fragment, so this case counts as unchecked. In 76 adsorptions of molecules on silicon and, less often, its oxide and nitride, mostly weak ones, the mean differences from our values corrected to CCSD(T) were 8% (0.05 eV) for r²SCAN+rVV10, 10% for rev-vdW-DF2, 12% for ωB97M-V, 15% for RPBE-D3 and 17% for HSE06-D3. In 70 random cases, two searches that were at least as thorough as this one differed by over 0.05 eV in five (by up to 1.2 eV, or about 50%), and in a sixth only one of them found a minimum with the molecule whole. So a lower structure is missed in a few per cent or more. In 25 cases, 1.3 to 2 times the area moved the energy by 0.02 eV on average (1%), and 0.19 at most. In 27 cases on nine crystalline faces, a slab half as thick again moved it by 0.01 eV on average (1%) and 0.08 at most, but on rutile TiO₂(110) the thickness moved it by up to 0.3 eV (12%).", "adsorption_energy_eV": {"r²SCAN+rVV10": -0.26, "rev-vdW-DF2": -0.16, "RPBE-D3": -0.13, "HSE06-D3": -0.14, "ωB97M-V": -0.19}, "agreement": "The 5 functionals agree on the sign. They span 0.13 eV, or 50% of r²SCAN+rVV10's value.", "in_r²SCAN+rVV10": {"geometry": {"about": "A bond here is a distance within 0.4 Å of the sum of two covalent radii, or 0.3 Å with H, and a partial one within about 0.7 Å.", "binding": "Its O is near enough to the surface's Zn for a long or partial bond.", "bonds_to_the_surface": {"adsorbate O to surface Zn (which had bonds to 3 O)": {"ang": [2.4], "bond_index_ICOBI": [0.06]}}, "height_of_its_lowest_O_over_the_outermost_O_ang": 1.92, "its_most_changed_bonds_free_and_adsorbed_ang": {"O–O": [[1.205, 1.208]]}, "largest_move_in_the_slab_but_for_H_ang": {"Zn": 0.07}, "shortest_distance_to_its_periodic_images_ang": 9.82}, "parts_of_the_energy_eV": {"straining_the_slab": 0.01, "straining_the_adsorbate": 0.0, "joining_the_two_in_those_shapes": -0.27}, "rVV10's_term_within_the_whole_eV": -0.11, "bader_charges_e": {"net_on_the_adsorbate's_atoms": -0.02, "at_its_closest_bonds_before_and_after": {"adsorbate O": [0.0, -0.06], "surface Zn (which had bonds to 3 O)": [1.25, 1.27]}}, "dipole_of_the_free_adsorbate_debye": 0.0, "shift_of_the_vacuum_level_on_adsorption_eV": -0.13, "moments_muB": {"free_adsorbate": 2.0, "clean_slab": 0.0, "slab_with_the_adsorbate": 2.0, "of_which_on_the_adsorbate_by_hirshfeld": 1.94}, "vibrations": {"about": "Harmonic and unscaled. The slab is fixed. Modes against the surface are rough, and those under 100 cm⁻¹ aren't listed.", "free_per_cm": [1627], "adsorbed_per_cm": [1587, 156], "change_of_zero_point_energy_on_adsorption_eV": 0.02}, "other_relaxed_structures": [{"binding": "No atom of it is within bonding distance of the surface, and it has no ordinary hydrogen bond.", "energy_from_the_same_zero_eV": -0.25}], "structure": {"about": "In Å, from the slab's nearest atom, with z along the outward normal.", "cell_ang": [[12.903, 0.0, 0.0], [0.0, 10.392, 0.0], [0.0, 0.0, 26.0]], "adsorbate": ["O 1.22 -1.56 2.45", "O 0.21 -0.93 2.21"], "nearest_atoms_of_the_slab": ["Zn 0.00 0.00 0.00", "O 0.00 -3.38 0.28", "O 1.61 -0.81 -0.68", "Zn 1.61 -2.77 -0.55", "O 0.00 1.83 0.28", "O -1.61 -0.80 -0.68", "O 3.22 -3.37 0.29", "Zn 3.22 0.01 -0.07", "Zn -1.61 -2.77 -0.54", "Zn -3.22 0.01 -0.07"]}}, "orbital_levels_from_the_vacuum_eV": {"about": "A thin slab's edges differ from a thick crystal's, and may be those of either face. An empty level within 1.2 eV of the vacuum is left out.", "r²SCAN+rVV10": {"clean_slab_over_the_whole_zone": {"highest_filled": -5.9, "lowest_empty": -4.64}, "free_adsorbate": {"highest_filled": -7.38, "lowest_empty": -3.94}, "with_the_adsorbate_on_the_mesh": {"highest_filled": -5.78, "lowest_empty": -4.94, "shares_of_those_on_the_adsorbate": [0.0, 0.92]}}, "HSE06": {"clean_slab_over_the_whole_zone": {"highest_filled": -6.7, "lowest_empty": -4.16}, "free_adsorbate": {"highest_filled": -8.58, "lowest_empty": -3.29}, "with_the_adsorbate_on_the_mesh": {"highest_filled": -6.57, "lowest_empty": -4.27, "shares_of_those_on_the_adsorbate": [0.0, 0.92]}}}, "runs_below": "They are those on the slab with its adsorbate, and any that ran out of memory. The references' had like inputs, and are left out with their warnings. The first steps were stopped after six on purpose, which the DFT code can call a failure.", "run_times": ["search for poses with the learned potential PET-MAD-S 1.6.0 and D3 (130 atoms): 510 s on 16 vCPUs (AMD EPYC).", "r²SCAN+rVV10 first steps from several poses in the DFT code, 4 runs (130 atoms): 407 to 588 s each on 8 vCPUs (AMD EPYC).", "r²SCAN+rVV10 relaxation, 5 runs (130 atoms): 158 to 681 s each on 8 vCPUs (AMD EPYC, Intel Xeon).", "r²SCAN+rVV10 forces at displaced structures, for vibrations, in the DFT code (130 atoms): 967 s on 8 vCPUs (AMD EPYC).", "r²SCAN+rVV10 single point, 2 runs (130 atoms): 367 to 485 s each on 8 vCPUs (AMD EPYC).", "rev-vdW-DF2 and RPBE single points (130 atoms): 772 s on 8 vCPUs (AMD EPYC).", "HSE06 single point (130 atoms): 39 s on one H200.", "ωB97M-V single point (130 atoms): 99 s on one H200."]}